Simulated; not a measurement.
{"formula": "Cd3O2F2", "space_group": "P2_1/c", "property": "electric field gradients and quadrupole couplings", "method": {"name": "r²SCAN", "program": "dft", "known_error": "In our tests on 74 crystals, 83 quadrupole couplings of various elements lay typically 10% from the measured ones, and within 25% four times in five, though small ones can be far off."}, "notes": ["The gradients are for atoms at rest. Vzz is the tensor's principal value of largest size. A coupling is the size of eQVzz/h, for the isotope's tabulated quadrupole moment Q (Stone, IAEA, INDC(NDS)-0833, 2021). A site's number counts its element's sites in the structure's order.", "The remaining notes are on the crystal's structure and ground state.", "The gap of an oxide of Zn, Cd, In or tetravalent Sn in r²SCAN is often half the real one."], "caution": "Some of these results are doubtful; see the notes after them.", "structure": {"cell": {"a": 6.295, "b": 6.309, "c": 6.178, "beta": 118.66}, "sites": [["Cd", "2a", 0, 0, 0], ["Cd", "4e", 0.3329, 0.0687, 0.7156], ["O", "4e", 0.3416, 0.1201, 0.0797], ["F", "4e", 0.102, 0.6518, 0.9029]], "relaxed_in": "r²SCAN", "starting_structure": "a calculated one, made by putting other elements into a structure from the Materials Project or the Crystallography Open Database and relaxing it with the learned potential PET-OMat"}, "values": {"sites": {"Cd1": {"Vzz_1e21_V_per_m2": -24.8, "asymmetry": 0.12}, "Cd2": {"Vzz_1e21_V_per_m2": -10.4, "asymmetry": 0.6}, "O": {"Vzz_1e21_V_per_m2": -2.71, "asymmetry": 0.42, "Vzz_axis": "at 75° to its shortest bond (to Cd)", "isotope": "17O", "quadrupole_coupling_size_MHz": 1.68, "highest_NQR_line_MHz": 0.487}, "F": {"Vzz_1e21_V_per_m2": -2.93, "asymmetry": 0.9}}}, "ground_state": {"method": "r²SCAN", "program": "dft", "energy_above_hull_meV_per_atom": 67, "magnetic_order": "none"}, "notes_on_the_results": {"notes": ["By Löwdin's projections, O's p orbital along the axis of Vzz holds 1.83 electrons, and the two across it 1.76 each on average. These counts move charge from anions to cations, so they compare only between sites with like neighbours, and to about 0.03 electron. In our tests an imbalance of under 0.2 electron followed the gradient poorly.", "Where the asymmetry is near 1, Vzz's sign and axis say little."]}, "run_times": {"this_property": ["r²SCAN single point with electric field gradients (14 atoms, 180 k-points): 29 s on 4 vCPUs (Intel Xeon).", "r²SCAN single point (14 atoms, 180 k-points): 42 s on 4 vCPUs (Intel Xeon).", "Together these used 4.7 vCPU-minutes."]}}